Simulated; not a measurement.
{"formula": "KCrAlH6", "space_group": "P-6m2", "property": "magnetocrystalline anisotropy and orbital moments", "method": {"name": "r²SCAN with spin–orbit coupling, in the projected form, by second variation", "program": "dft", "known_error": "Our tests hardly cover such a crystal, and so don't give its error. r²SCAN has no unique form for spins that can tilt. On 60 random magnets with small cells, in the DFT code but with older PAW data and coarser k-meshes, the spin–orbit part in its multicollinear form, which we trust less, differed from the projected form's by a median of 21%, and had the other sign for 6. In the projected form, second variation came within 10% of self-consistent runs for 56 of the 58 of those that had both."}, "notes": ["None of the insulators with first-row d³ or high-spin d⁵ ions that we set against measurement had a measured anisotropy over 0.3 meV per magnetic atom. Where the calculated one was larger, PBE and r²SCAN have differed by as much as a factor of two or three.", "The anisotropy is for 0 K, and includes the dipolar energy. We haven't tested the orbital moments against measurements.", "The remaining notes are on the crystal's structure and ground state.", "r²SCAN can choose the wrong magnetic order, or give one to a crystal that really has none."], "caution": "The crystal's structure or ground state is in some doubt; see the notes after the results.", "values": {"anisotropy_constant_MJ_per_m3": -0.58, "anisotropy_energy_meV_per_magnetic_atom": -0.35, "easy_plane_at_right_angles_to": "c", "direction_is_clear_of_the_known_error": null, "orbital_moments_μB": {"spins along c": {"Cr": 0.005, "Al": -0.002}, "spins along a": {"Cr": -0.015, "Al": -0.001}}}, "structure": {"cell": {"a": 4.525, "c": 5.492}, "sites": [["K", "1a", 0, 0, 0], ["Cr", "1d", "1/3", "2/3", 0.5], ["Al", "1f", "2/3", "1/3", 0.5], ["H", "6n", 0.4892, 0.5108, 0.2899]], "relaxed_in": "r²SCAN", "starting_structure": "a calculated one from the Alexandria database"}, "ground_state": {"method": "r²SCAN", "program": "dft", "energy_above_hull_meV_per_atom": 27, "magnetic_order": "antiferromagnetic"}, "notes_on_the_results": {"notes": ["In the calculated order, spins are parallel out to 4.53 Å, and opposed in all of the Cr–Cr pairs at 5.49 Å and in all at 7.12 Å. The real crystal's pattern can be another.", "These values may be far off, even in sign, since it is an insulator whose Cr has 3 of one spin's d orbitals, and none of the other's, over 80% full, but doesn't lie in an octahedron of anions.", "Spin–orbit coupling is added to the collinear state by second variation. In r²SCAN the spin moments within atomic spheres are Cr ±1.40 μB. Without spin–orbit coupling, and on a rough k-mesh, the gap is about 0.2 eV.", "The spins come out lying in the plane at right angles to c. Along c they cost 0.350 meV per magnetic atom more, so K = −0.58 MJ/m³.", "In meV per magnetic atom, the energy along a less that along c is made of −0.324 from spin–orbit coupling in second variation and −0.026 from the dipolar fields between the atoms (without a sample's shape). Half the change in each element's spin–orbit energy is K −0.002, Cr −0.326, Al +0.004, H +0.000. That splits what two elements cause together equally between them, and would add up to the first part if second order were exact.", "Orbital moments are means over a site's atoms, projected on orthogonalised (Löwdin) atomic orbitals, in second variation, and positive where parallel to the atom's spin.", "The dipolar part is summed over the spin density of the run without spin–orbit coupling. It leaves out each atom's field on itself, taking an atom to be all the points that lie nearest to it. With touching spheres as the atoms, it would be −0.045 meV per magnetic atom, in place of −0.026.", "In its projected form, r²SCAN sees the spin density only along the direction that is being tested, so a tilt of the spins away from that direction has no exchange field.", "The finest k-mesh has 864 points, with a smearing of 0.05 eV. The directions are compared by their free energies at that smearing. The PAW data and the cutoff, of 561 eV, are the defaults of the DFT code.", "The remaining notes are on the crystal's structure and ground state.", "Calculated moments can open a gap as narrow as this crystal's in one that is really a metal, as r²SCAN's do in TaSe₂, though a real gap may also be wider."]}, "run_times": {"this_property": ["r²SCAN single point (18 atoms, 108 k-points, spin-polarised): 9 s on 4 vCPUs (Intel Xeon).", "NumPy and SciPy, dipolar sum over the spin density: 7 s on 4 vCPUs (Intel Xeon).", "r²SCAN single point with force-theorem magnetic anisotropy, continued from the converged state (18 atoms, 108 k-points, 864-point k-mesh for the non-self-consistent bands, spin-polarised): 84 s on 4 vCPUs (Intel Xeon).", "Together these used 6.7 vCPU-minutes."]}}